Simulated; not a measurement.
{"reaction": "AsCl2(NiPr2) → AsCl2 + NiPr2", "what": "Loss of NiPr2 from dichloro(diisopropylamino)arsine as a radical, in the gas", "ligands": {"NiPr2": "diisopropylamido"}, "about": "Each species is calculated as one uncharged molecule in vacuum, in its lowest form found, whatever its form in a real solid, liquid or vapour. Molecules are chosen to fill series, and some have never been made.", "series": ["Loss of NiPr2 from MCl2(NiPr2) as a radical, in the gas", "Loss of X from AsCl2X as a radical, in the gas", "Loss of NiPr2 from As(NiPr2)Z2 as a radical, in the gas"], "method": {"program": "The DFT code, in Gaussian basis sets, with all electrons and scalar relativity (X2C).", "structures": "Shapes, conformers and spins were searched with the learned potential OrbMol-v2. The lowest few of each spin were then relaxed in PBE0-D3(BJ), which also gave the harmonic vibrations. That used x2c-TZVPPall on C and H, and the energies' basis on other atoms.", "energies": "Single points on those structures, each with a search for lower electronic states, in x2c-TZVPPall (quadruple zeta from K on) with added diffuse functions, and with no counterpoise correction. Open shells are unrestricted, and so is a singlet where that lowers it. Each species has the spin that is lowest in ωB97M-V, which is the main method. ωB97M(2) is a double hybrid.", "CCSD(T)": "On restricted Hartree–Fock orbitals, in x2c-TZVPPall, plus MP2's change on going to x2c-QZVPPall with added diffuse functions. Hf to Hg instead have cc-pwCVTZ-PP and cc-pwCVQZ-PP, with core potentials. The valence is correlated, with any shells just under it, and the rest is frozen. It isn't extrapolated to a complete basis.", "thermal_terms": "An ideal gas at 1 bar, of rigid rotors with PBE0-D3(BJ)'s unscaled harmonic vibrations. The entropy of modes under about 100 cm⁻¹ is damped by Grimme's formula. Only one conformer counts, so entropies and free energies of floppy molecules are rough. All the methods share these terms, and the spin–orbit shift.", "charges_and_bond_orders": "Intrinsic charges and spin populations come from the DFT code's own form of intrinsic atomic orbitals, and bond orders are Wiberg–Mayer indices in similar orbitals.", "spin_orbit_coupling": "Only degenerate radicals' first-order lowering is counted, from their PBE0 orbitals, or for a free atom from the DFT code's built-in PBE atom."}, "check_against_measurements": "This reaction counts as unchecked, as the check had too few cases like it. On 36 measured main-group bond enthalpies (nearly all to H, halogens or alkyls, and none of them to Ga or In), ωB97M-V is off by a mean of 10 kJ/mol (3.1%), and passes the marks that were set beforehand.", "check_of_the_search": "Of 139 random reactions that were searched again, with 2.5 times the effort and other random starts, 0 of 263 species and 2 of 32 saddles came out over 4 kJ/mol lower. The largest fall in a barrier was 41 kJ/mol (13%). The reaction enthalpies moved by a mean of 0.1 kJ/mol (0.04%). That leaves out 1 whose repeat hadn't ended.", "products_less_reactants": {"enthalpy_at_298_K_kJ_per_mol": {"ωB97M-V": 244.7, "PBE0-D3(BJ)": 236.3, "r²SCAN-D4": 221.4, "ωB97M(2)": 256.4, "CCSD(T)": 249.7}, "agreement": "The 5 values agree on its sign. They span 35 kJ/mol, or 14% of ωB97M-V's.", "its_parts_kJ_per_mol": {"ωB97M-V electronic energy": 255.4, "spin–orbit shift": 0.0, "PBE0-D3(BJ) zero-point energy": -11.1, "heating to 298 K": 0.4}, "PBE0-D3(BJ)_entropy_at_298_K_J_per_mol_K": 196, "ωB97M-V_Gibbs_energy_at_1_bar_kJ_per_mol": {"298 K": 186, "500 K": 145, "700 K": 105}, "D3(BJ)_dispersion's_part_of_PBE0's_value_kJ_per_mol": 26.6}, "the_broken_bond_in_PBE0-D3(BJ)": {"ligand": "NiPr2", "distances_Å": {"As–N": 1.787}, "bond_order": 1.04, "relaxed_force_constant_N_per_m": 385, "ligand's_intrinsic_charge_e": -0.17, "ligand's_Bader_charge_e": -0.4, "electronic_energy_to_part_the_unrelaxed_fragments_kJ_per_mol": 274, "their_relaxation_afterwards_kJ_per_mol": {"the rest": -6, "the ligand": -22}}, "ceilings_on_the_rate": {"method": "A rough ceiling, as no path was searched: the equilibrium constant, times the rate at which the two products would rejoin if every collision of hard spheres 5 Å across did so, and at most kT/h. A barrier to rejoining, a change of spin or the need to line up makes the real rate lower, perhaps by powers of ten. It's the forward rate alone, in the high-pressure limit, so a small molecule at a reactor's pressure can be far slower, and a surface far faster. The rates aren't checked against measurements, and an error of 10 kJ/mol changes one 8-fold at 300 °C. The methods share their entropies, whose error can be tenfold too, and isn't in the spread.", "200 °C": {"log10_of_the_rate_per_s": {"ωB97M-V": -7.0, "PBE0-D3(BJ)": -6.0, "r²SCAN-D4": -4.4, "ωB97M(2)": -8.2, "CCSD(T)": -7.5}, "spread_across_methods_in_powers_of_ten": 3.9, "in_ωB97M-V": {"set_by": "the products' parting", "ΔH_kJ_per_mol": 243, "log10_of_the_prefactor_of_exp(−ΔH/RT)_per_s": 19.8}}, "300 °C": {"log10_of_the_rate_per_s": {"ωB97M-V": -2.2, "PBE0-D3(BJ)": -1.5, "r²SCAN-D4": -0.1, "ωB97M(2)": -3.3, "CCSD(T)": -2.7}, "spread_across_methods_in_powers_of_ten": 3.2, "in_ωB97M-V": {"set_by": "the products' parting", "ΔH_kJ_per_mol": 242, "log10_of_the_prefactor_of_exp(−ΔH/RT)_per_s": 19.8}}, "400 °C": {"log10_of_the_rate_per_s": {"ωB97M-V": 1.0, "PBE0-D3(BJ)": 1.7, "r²SCAN-D4": 2.9, "ωB97M(2)": 0.1, "CCSD(T)": 0.7}, "spread_across_methods_in_powers_of_ten": 2.7, "in_ωB97M-V": {"set_by": "the products' parting", "ΔH_kJ_per_mol": 240, "log10_of_the_prefactor_of_exp(−ΔH/RT)_per_s": 19.7}}}, "species": [{"species": "AsCl2(NiPr2)", "name": "dichloro(diisopropylamino)arsine", "formula": "C6H14AsCl2N", "spin": "singlet", "starts_relaxed": {"by the learned potential": 32, "by DFT, until clearly higher": 1}, "in_PBE0-D3(BJ)": {"bonds_to_the_centre": [{"ligand": "Cl", "count": 2, "distances_Å": {"As–Cl": 2.213}, "bond_order": 0.82, "relaxed_force_constant_N_per_m": 152, "ligand's_intrinsic_charge_e": -0.34}, {"ligand": "NiPr2", "count": 1, "distances_Å": {"As–N": 1.787}, "bond_order": 1.04, "relaxed_force_constant_N_per_m": 385, "ligand's_intrinsic_charge_e": -0.17}], "angles_degrees": {"Cl–As–Cl": [95], "Cl–As–N": [100, 101]}, "centre's_charge_e": {"intrinsic": 0.84, "Bader": 1.43}, "dipole_moment_D": 3.83, "highest_filled_level_eV": -6.92, "orbital_gap_eV": 5.68, "zero_point_energy_kJ_per_mol": 519.6, "entropy_at_298_K_J_per_mol_K": 495, "strongest_harmonic_infrared_bands_[cm⁻¹,km/mol]": [[356, 68], [981, 55], [1227, 62], [3122, 105], [3141, 62]], "atoms_Å": "As 0.000 0.000 0.000; Cl -0.758 2.068 -0.219; Cl -0.717 -0.264 2.069; C 2.932 2.443 0.654; C 2.205 1.275 1.303; C 3.040 0.603 2.382; N 1.732 0.308 0.314; C 2.709 -0.378 -0.539; C 2.592 0.034 -2.000; C 2.643 -1.890 -0.373; H 3.211 3.177 1.413; H 2.292 2.933 -0.080; H 3.850 2.122 0.156; H 1.307 1.671 1.782; H 3.960 0.177 1.974; H 3.327 1.331 3.143; H 2.473 -0.195 2.863; H 3.688 -0.051 -0.179; H 2.653 1.117 -2.104; H 3.385 -0.420 -2.597; H 1.636 -0.293 -2.421; H 2.752 -2.169 0.675; H 1.686 -2.282 -0.730; H 3.432 -2.378 -0.950"}}, {"species": "AsCl2", "name": "arsenic dichloride", "formula": "AsCl2", "spin": "doublet", "⟨S²⟩_in_ωB97M-V": 0.753, "starts_relaxed": {"by the learned potential": 8, "by DFT, until clearly higher": 3}, "in_PBE0-D3(BJ)": {"bonds_to_the_centre": [{"ligand": "Cl", "count": 2, "distances_Å": {"As–Cl": 2.158}, "bond_order": 1.02, "relaxed_force_constant_N_per_m": 240, "ligand's_intrinsic_charge_e": -0.25}], "angles_degrees": {"Cl–As–Cl": [101]}, "centre's_charge_e": {"intrinsic": 0.51, "Bader": 0.94}, "centre's_intrinsic_spin_population": 0.87, "dipole_moment_D": 1.55, "highest_filled_level_eV": -6.62, "orbital_gap_eV": 3.27, "zero_point_energy_kJ_per_mol": 5.9, "entropy_at_298_K_J_per_mol_K": 300, "strongest_harmonic_infrared_bands_[cm⁻¹,km/mol]": [[161, 1], [402, 94], [425, 27]], "atoms_Å": "As 0.000 0.000 0.000; Cl -0.636 -0.340 2.035; Cl 1.791 -1.202 -0.069"}}, {"species": "NiPr2", "name": "diisopropylaminyl radical", "formula": "C6H14N", "smiles": "CC(C)[N]C(C)C", "spin": "doublet", "⟨S²⟩_in_ωB97M-V": 0.754}], "run_times": ["search over shapes, conformers and spins, with the learned potential OrbMol-v2, 3 runs (3 to 24 atoms): 11 to 117 s each on 4 vCPUs (AMD EPYC).", "PBE0-D3(BJ) relaxations and vibrations, in the DFT code (24 atoms): 171 s on 16 vCPUs (AMD EPYC).", "single points in four functionals, with PBE0's charges and bond orders, in the DFT code (24 atoms): 116 s on 16 vCPUs (AMD EPYC).", "PBE0-D3(BJ) relaxations and vibrations, in the DFT code (3 atoms): 106 s on 4 vCPUs (AMD EPYC).", "single points in four functionals, with PBE0's charges and bond orders, in the DFT code (3 atoms): 32 s on 4 vCPUs (AMD EPYC).", "PBE0-D3(BJ) relaxations and vibrations, in the DFT code (21 atoms): 71 s on 8 vCPUs (AMD EPYC).", "single points in four functionals, with PBE0's charges and bond orders, in the DFT code (21 atoms): 65 s on 8 vCPUs (AMD EPYC).", "CCSD(T) in a triple-zeta basis, and MP2 in a quadruple-zeta one, in the DFT code (24 atoms): 28 s on one H200.", "CCSD(T) in a triple-zeta basis, and MP2 in a quadruple-zeta one, in the DFT code (3 atoms): 23 s on 4 vCPUs (AMD EPYC).", "CCSD(T) in a triple-zeta basis, and MP2 in a quadruple-zeta one, in the DFT code, in which at least one calculation stopped for want of memory (21 atoms): 104 s on 16 vCPUs (AMD EPYC).", "CCSD(T) in a triple-zeta basis, and MP2 in a quadruple-zeta one, in the DFT code (21 atoms): 586 s on 32 vCPUs (AMD EPYC).", "PBE0-D3(BJ) single points of the two unrelaxed fragments, in the DFT code (21 atoms): 12 s on 8 vCPUs (AMD EPYC)."]}